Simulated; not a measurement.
{"formula": "CaCuScS3", "space_group": "Pnma", "property": "Bader charges", "method": {"name": "r²SCAN, with Bader's analysis of the density", "program": "our DFT code", "known_error": "In our tests on over 100 crystals, our DFT code's and VASP's mean charges of an element differed by 0.01 e in the median, and by about 0.3 e at most, in perchlorates, where our DFT code's match a calculation with all the electrons."}, "notes": ["Sites are numbered by element in the order of the structure's list, and are given only where an element's atoms differ by 0.05 e or more.", "A Bader charge is not an oxidation state: in a salt it's usually smaller, and in an alloy it also counts how the atoms share the space.", "Our own script averages the atoms' charges, and gives any maximum of the density on a bond between two like atoms of a non-metal or metalloid to those atoms.", "The remaining notes are on the crystal's structure and ground state.", "r²SCAN puts Cu's and Ag's filled d levels too high, so such a compound's gap is typically 0.6 to 1.1 eV too narrow, and can close."], "caution": "The crystal's structure or ground state is in some doubt; see the notes after the results.", "values": {"mean_charges_e": {"Ca": 1.55, "Cu": 0.44, "Sc": 1.85, "S": -1.28}, "charges_of_unlike_sites_e": {"S1": -1.26, "S2": -1.32, "S3": -1.26}, "mean_basin_volumes_Å3": {"Ca": 13.9, "Cu": 12.6, "Sc": 10.1, "S": 26.3}}, "structure": {"cell": {"a": 8.802, "b": 3.783, "c": 13.865}, "sites": [["Ca", "4c", 0.0541, 0.25, 0.19], ["Cu", "4c", 0.1354, 0.25, 0.6391], ["Sc", "4c", 0.3131, 0.25, 0.9614], ["S", "4c", 0.0078, 0.25, 0.3947], ["S", "4c", 0.1862, 0.25, 0.7984], ["S", "4c", 0.3423, 0.25, 0.5415]], "relaxed_in": "r²SCAN", "starting_structure": "a calculated one from the Open Quantum Materials Database"}, "ground_state": {"method": "r²SCAN", "program": "our DFT code", "energy_above_hull_meV_per_atom": 54, "magnetic_order": "none"}, "notes_on_the_results": {"notes": ["The remaining notes are on the crystal's structure and ground state.", "Another structure of this formula, one from OQMD in space group Pnma too but with its atoms arranged differently, lies 54 meV per atom below the crystal."]}, "run_times": {"this_property": ["Our DFT code, r²SCAN single point with Bader charges (24 atoms, 84 k-points): 33 s on 16 vCPUs (Intel Xeon)."]}}